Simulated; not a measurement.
{"formula": "LaPd2In", "space_group": "P6_3/mmc", "property": "surface energy and work function", "of": {"face": "(1 0 -1 0)", "termination": "half a plane of In, with LaPd2 at 1.35 Å beneath it as cut"}, "method": {"name": "r²SCAN on a slab", "program": "dft", "known_error": "In our r²SCAN tests, work functions were 0.2 eV too low on average and up to 0.7 (37 faces of 16 crystals), and five elements' mean surface energies within 21% of measurement; compounds' are untested."}, "notes": ["The surface stress is rough: in our test on one face of a metal, it went from 0.8 to 1.9 N/m with the mesh and the thickness.", "The cut leaves half of one plane on each side, and a face that ends in a whole plane can have very different values.", "The cut breaks 13.7 La–In (3.57 Å), 13.7 Pd–In (2.78 Å), 9.1 La–Pd (3.15 Å) and 4.6 Pd–Pd (3.05 Å) bonds per nm², for the two new faces together.", "The slab is bare and stoichiometric. A learned potential (PET-OMat) chose its cut and starting positions, from which r²SCAN relaxed it. A reconstruction may have been missed, and no other thickness was tried."], "values": {"surface_energy_J_per_m2": 1.17, "work_function_eV": 3.63, "tensile_surface_stress_averaged_over_directions_N_per_m": 1.5, "outer_atoms_move_out_from_slab_middle_A": {"In": -0.11}}, "structure": {"cell": {"a": 4.661, "c": 9.4}, "sites": [["La", "2c", "1/3", "2/3", 0.25], ["Pd", "4f", "1/3", "2/3", 0.5762], ["In", "2a", 0, 0, 0]], "relaxed_in": "r²SCAN", "starting_structure": "a measured one from the Crystallography Open Database", "slab": {"atoms": 48, "thickness_A": 12.1, "surface_cell": {"a": 9.4, "b": 9.32, "gamma": 90.0}}}, "ground_state": {"method": "r²SCAN", "program": "dft", "energy_above_hull_meV_per_atom": 0, "magnetic_order": "none"}, "notes_on_the_results": {"notes": ["Another cut of this face gives 1.2 J/m², as the mean of its two sides."]}, "run_times": {"this_property": ["The learned potential PET-OMat, first guess at the structure, which DFT may not use (8 atoms): 9 s on 4 vCPUs (AMD EPYC).", "The learned potential PET-OMat, screening and relaxations of candidate slabs, 4 runs (at most 112 atoms): from 29 s (1 face) to 2.9 min (13 faces) on 16 vCPUs, summing to 5.0 min.", "r²SCAN relaxation in a fixed cell, 6 runs (cell with vacuum): from 14 s (16 atoms, 64 k-points, 4 steps) to 81 s (48 atoms, 16 k-points, 5 steps) on 16 vCPUs (AMD EPYC), summing to 5.7 min.", "r²SCAN single point, 8 runs: from 18 s (16 atoms, 144 k-points, cell with vacuum) to 1.7 min (48 atoms, 36 k-points, cell with vacuum) on 16 vCPUs (AMD EPYC), summing to 7.3 min.", "r²SCAN single point, 3 runs (8 atoms): from 17 s (1,008 k-points) to 2.1 min (1,320 k-points) on 4 vCPUs (AMD EPYC), summing to 3.6 min.", "Together these used 5.0 vCPU-hours.", "These runs were for 6 cuts of its faces together."]}}